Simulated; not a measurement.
{"formula": "C13H18N2O3Sn", "space_group": "P-1", "property": "refractive index and optical absorption", "method": {"name": "r²SCAN+rVV10 by independent particles, moved to HSE06's gap, without excitons, local fields, phonons or spin–orbit coupling", "program": "dft", "known_error": "In our tests on three crystals of molecules or rare-gas atoms the refractive index was 6 to 9% too high, partly because their relaxed cells are denser than the measured ones."}, "notes": ["Local fields, which are strong in a molecule or a molecular ion, would lower the index most along its bonds, and can halve the birefringence, though they hardly changed a carbonate's.", "The onsets rest on HSE06's gap, which is too narrow in such crystals, and leave out excitons, which lower a real edge and so take back much of that error, or reverse it. In our two tests, that gap lay 0.3 and 0.4 eV above the measured edge of absorption.", "Coordinates of k are in the reciprocal axes of the conventional cell.", "The remaining notes are on the crystal's structure and ground state.", "In a crystal of molecules, the gap in r²SCAN+rVV10 was typically 35 to 45% narrower than by G₀W₀ in our tests."], "values": {"refractive_index_at_long_wavelengths": 1.84, "electronic_permittivity": 3.39, "refractive_index_at_589_nm": 1.94, "refractive_index_at_589_nm_by_polarisation": {"at 48° from a": 1.65, "at 45° from a": 1.91, "at 17° from c": 2.21}, "birefringence_at_long_wavelengths": 0.417, "birefringence_at_589_nm": 0.563, "abbe_number": 8.7, "onset_of_direct_absorption_at_1_per_μm_eV": 3.04, "onset_above_band_gap_eV": 0.01, "onset_of_direct_absorption_at_10_per_μm_eV": 3.07, "direct_absorption_at_589_nm_per_μm": 0, "efficiency_of_an_ideal_solar_cell_0.5_μm_thick_by_direct_absorption_percent": 3.9}, "structure": {"cell": {"a": 8.155, "b": 9.479, "c": 10.121, "alpha": 63.44, "beta": 69.72, "gamma": 76.83}, "sites": [["N", "2i", 0.1366, 0.1833, 0.502], ["N", "2i", 0.2179, 0.2203, 0.3468], ["H", "2i", 0.0205, 0.4497, 0.1246], ["H", "2i", 0.0596, 0.5394, 0.6943], ["H", "2i", 0.1066, 0.3792, 0.8573], ["H", "2i", 0.0598, 0.9755, 0.2061], ["H", "2i", 0.0781, 0.0531, 0.3722], ["H", "2i", 0.1167, 0.2545, 0.669], ["H", "2i", 0.1366, 0.6764, 0.2136], ["H", "2i", 0.1627, 0.9526, 0.9537], ["H", "2i", 0.2111, 0.677, 0.029], ["H", "2i", 0.2215, 0.8606, 0.6408], ["H", "2i", 0.257, 0.6457, 0.4385], ["H", "2i", 0.2788, 0.5991, 0.8581], ["H", "2i", 0.3265, 0.8412, 0.3457], ["H", "2i", 0.3664, 0.5828, 0.6802], ["H", "2i", 0.3574, 0.8823, 0.7317], ["H", "2i", 0.4055, 0.1054, 0.7493], ["H", "2i", 0.4491, 0.8678, 0.5526], ["H", "2i", 0.4698, 0.6753, 0.4296], ["Sn", "2i", 0.3715, 0.4353, 0.2166], ["C", "2i", -0.0049, 0.5291, 0.1827], ["C", "2i", 0.1725, 0.28, 0.5465], ["C", "2i", 0.1593, 0.6027, 0.1504], ["C", "2i", 0.1625, 0.0449, 0.1119], ["C", "2i", 0.1736, 0.1393, 0.2918], ["C", "2i", 0.2203, 0.0313, 0.9733], ["C", "2i", 0.2373, 0.1474, 0.1382], ["C", "2i", 0.3576, 0.1183, 0.8576], ["C", "2i", 0.3497, 0.8226, 0.6635], ["C", "2i", 0.3711, 0.2427, 0.0197], ["C", "2i", 0.3681, 0.7164, 0.3698], ["C", "2i", 0.3755, 0.6438, 0.7464], ["C", "2i", 0.4317, 0.2207, 0.8798], ["O", "2i", 0.2656, 0.3982, 0.4629], ["O", "2i", 0.4421, 0.3454, 0.0334], ["O", "2i", 0.4331, 0.6933, 0.2295]], "relaxed_in": "r²SCAN+rVV10", "starting_structure": "a measured one from the Crystallography Open Database"}, "ground_state": {"method": "r²SCAN+rVV10", "program": "dft", "energy_above_hull_meV_per_atom": 219, "magnetic_order": "none"}, "notes_on_the_results": {"notes": ["Every transition is moved up by 0.73 eV, which makes the least direct gap 3.04 eV, as in HSE06. That is also its band gap, to within 0.02 eV.", "The transition across r²SCAN+rVV10's least direct gap, at a point near k = (0.31, −0.14, 0.49), is weak: its Kane energy 2|p|²/m is 0.52 eV, as a mean over polarisations. The first transition at that point whose mean Kane energy is 1 eV or more lies 0.62 eV higher. But absorption is strong just above that gap, so the transition across the least direct gap doesn't describe the edge.", "Some polarisation reaches 1 per μm at 3.04 eV, and at 4.89 eV all of them do, a spread of 1.86 eV. The first polarisation lies at 30° from c and the last at 51° from a, 76° apart. In between, the strongest absorption falls back to 0.00 per μm, at 4.12 eV.", "Up to 10 eV, the mean ε₂, smoothed by 0.1 eV, has 6 peaks, of which the lowest in energy and the most prominent are 2.3 at 3.3 eV, 5.5 at 3.8 eV, 2.8 at 5.1 eV and 2.6 at 5.6 eV.", "Sunlight (AM1.5G) offers 1.7 mA/cm² above the band gap of 3.03 eV, of which a film 500 nm thick on a mirror, with no reflection at its front, absorbs 1.5. With only the radiative loss of a perfect absorber with that gap, a film's efficiency would be 3.9%.", "The remaining notes are on the crystal's structure and ground state.", "Its volume ends 8% smaller than in the measured structure from which it began. The calculation leaves out thermal and zero-point expansion."]}, "run_times": {"this_property": ["HSE06 single point with band energies (74 atoms, 18 k-points, bands at 8 k-points): 25 s on 32 vCPUs (AMD EPYC).", "r²SCAN+rVV10 single point with independent-particle optics (74 atoms, 36 k-points, 279 bands, k·p interpolation between the k-points): 83 s on 16 vCPUs (Intel Xeon).", "r²SCAN+rVV10 single point with independent-particle optics (74 atoms, 36 k-points, 1 k-point for the optics, 94 empty bands): 53 s on 16 vCPUs (Intel Xeon).", "Together these used 50 vCPU-minutes."]}}